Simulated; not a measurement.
{"formula": "V5Ir4Pt", "space_group": "P4/mmm", "property": "Mössbauer parameters", "of": {"nucleus": "193Ir"}, "method": {"name": "r²SCAN", "program": "dft", "known_error": "These runs use the DFT code's usual PAW data, as the ground state did."}, "notes": ["The hyperfine field rests on the calculated magnetic order, leaves out its orbital and dipolar parts, which can be as large, and isn't given as a value. It has hardly been tested at this nucleus, and may be several times off.", "Spin–orbit coupling is left out, which can move the gradients at and beside Ir and Pt. In our tests it moved some heavy elements' by next to nothing, and Bi's in Bi₂Se₃ by over half.", "The gradients are those of the magnetic state, whose order, uneven filling of the orbitals or slight distortion can give a site a gradient or an asymmetry that the structure's symmetry forbids."], "caution": "The crystal's structure or ground state is in some doubt; see the notes after the results.", "values": {"sites": {"Ir1": {"isomer_shift_mm_per_s": 1.37, "quadrupole_splitting_mm_per_s": 2.08, "Vzz_1e21_V_per_m2": 13.5, "asymmetry": 0, "Vzz_axis": "along c", "contact_hyperfine_field_T": null}, "Ir2": {"isomer_shift_mm_per_s": 1.39, "quadrupole_splitting_mm_per_s": 1.66, "Vzz_1e21_V_per_m2": 10.7, "asymmetry": 0, "Vzz_axis": "along c", "contact_hyperfine_field_T": null}}, "mean_isomer_shift_mm_per_s": 1.38}, "structure": {"cell": {"a": 2.732, "c": 18.444}, "sites": [["V", "1a", 0, 0, 0], ["V", "2g", 0, 0, 0.198], ["V", "2g", 0, 0, 0.3951], ["Ir", "2h", 0.5, 0.5, 0.0987], ["Ir", "2h", 0.5, 0.5, 0.2963], ["Pt", "1d", 0.5, 0.5, 0.5]], "relaxed_in": "r²SCAN", "starting_structure": "a calculated one from the Alexandria database"}, "ground_state": {"method": "r²SCAN", "program": "dft", "energy_above_hull_meV_per_atom": 48, "magnetic_order": "antiferromagnetic"}, "notes_on_the_results": {"notes": ["The parameters are for atoms at rest. Velocities are for the γ ray of 73 keV. The splitting has the sign of eQVzz, for the ground level's tabulated quadrupole moment Q of +751 mb (Stone, IAEA, INDC(NDS)-0833, 2021). A site's number counts its element's sites in the structure's order.", "At Ir1 the calculation gives a contact hyperfine field of zero.", "At Ir2 the calculation gives a contact hyperfine field of zero.", "By Löwdin's projections in the DFT code, Ir1's d orbitals hold 7.94 electrons, and dxy + dx²−y² − (dxz + dyz)/2 − dz² is −0.03, with z along the axis of Vzz; Ir2's d orbitals hold 7.93 electrons, and dxy + dx²−y² − (dxz + dyz)/2 − dz² is −0.01, with z along the axis of Vzz. These counts move charge from anions to cations, so they compare only between sites with like neighbours, and to about 0.03 electron. A positive imbalance makes Vzz more positive, but uneven p orbitals, which aren't counted, often outweigh it.", "The isomer shift is against Ir metal, from the density at the nucleus by a straight line that is fitted to the measured shifts of 7 sites. So few sites make the known error itself unsure, and five of them are complex ions, which we calculated in salts of our own choice.", "The remaining notes are on the crystal's structure and ground state.", "DFT often gives a metal weak moments that the real one lacks, so this one's may not be real."]}, "run_times": {"this_property": ["r²SCAN single point with electric field gradients (20 atoms, 676 k-points, spin-polarised): 82 s on 16 vCPUs (AMD EPYC).", "r²SCAN single point with electric field gradients on a coarser k-mesh as a check (20 atoms, 324 k-points, spin-polarised): 4.8 min on 4 vCPUs (Intel Xeon).", "r²SCAN single point (20 atoms, 324 k-points, spin-polarised): 73 s on 16 vCPUs (AMD EPYC).", "Together these used 60 vCPU-minutes."]}}